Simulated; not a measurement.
{"formula": "Cd4TeSe3", "space_group": "R3m", "property": "point defect", "of": {"defect": "N on Te's site"}, "method": {"name": "HSE06 supercell at one k-point, with the atoms held where r²SCAN+rVV10 left them after a search in PBEsol, and corrected for its size", "program": "VASP 6.6.1, with our DFT code for the band gap and the permittivities, and pydefect 0.10.1 for the correction", "known_error": "Only two deep acceptors' levels were checked, which were 0.06 and 0.13 eV deeper than measured."}, "notes": ["Only the nearest neighbours are listed, so longer bonds may be left out.", "A shallow level's depth isn't the hybrid's own, since the model takes its mass and permittivity from the study in r²SCAN.", "The remaining notes are on the crystal's structure and ground state.", "The ground state's two gaps alone don't show whether spin–orbit coupling has inverted the bands.", "With spin–orbit coupling a gap in r²SCAN+rVV10 is usually too narrow, unless the bands are inverted, so it needn't be nearer the real one than the gap without."], "caution": "Some of these results are doubtful; see the notes after them.", "structure": {"cell": {"a": 4.388, "c": 42.991}, "sites": [["Cd", "3a", 0, 0, 0], ["Cd", "3a", 0, 0, 0.2419], ["Cd", "3a", 0, 0, 0.4943], ["Cd", "3a", 0, 0, 0.747], ["Te", "3a", 0, 0, 0.3074], ["Se", "3a", 0, 0, 0.0612], ["Se", "3a", 0, 0, 0.5559], ["Se", "3a", 0, 0, 0.8085]], "relaxed_in": "r²SCAN+rVV10", "starting_structure": "a calculated one from the Alexandria database"}, "values": {"host_band_gap_eV": 0.92, "stable_charges": [0, -1], "transition_levels": [{"charges": "0/-1", "above_valence_band_eV": 0.09, "below_conduction_band_eV": 0.83, "kind": "shallow acceptor"}]}, "ground_state": {"method": "r²SCAN+rVV10", "program": "our DFT code", "energy_above_hull_meV_per_atom": 14, "magnetic_order": "none"}, "notes_on_the_results": {"notes": ["Charges from +1 to −1 were calculated, in a supercell of 56 atoms whose images lie 11.6 Å apart. There, at one mean-value k-point, away from Γ, VASP relaxed six defect structures with PBEsol, and then, with r²SCAN+rVV10, the best at each charge that the defect held. A relaxation stops, often at its first step in the second functional, once it is predicted to gain under 4 meV more in the first or 8 meV in the second, and that gain is counted. One that runs out of steps may have up to 50 meV left. The size correction (after Kumagai and Oba) uses a static permittivity of 9.8 to 10.0 by axis, from our DFT code's perturbation theory with r²SCAN. That functional gives this crystal a direct gap of only 0.53 eV, so the permittivity is a rough one, from a coarse k-mesh that avoids the points of high symmetry.", "VASP then ran HSE06 on two of the defect's structures and on the perfect cell, with the atoms held. Those are the states that were stable in r²SCAN or might become so, and the hybrid hasn't tested any other charge. The valence-band top is the perfect cell's highest level, moved by r²SCAN's step from its k-point to the true top, and the gap of 0.9 eV is HSE06's by our DFT code. These values leave out spin–orbit coupling, which narrows the ground state's gap by 0.26 eV.", "As the Fermi level rises through the gap, the defect's charge goes from 0 to −1. (0/−1) is shallow: no deeper state of its hole was found, and a hydrogen-like model with a calculated band mass of 0.62 free-electron masses binds it by roughly 0.086 eV. No positive state was found to be stable in the gap.", "Counting from the valence-band top, the study from r²SCAN+rVV10's energies, in the same gap, has (0/−1) shallow, about 0.086 eV from the valence-band top by a hydrogen-like model.", "At a charge of −1, it has 4 Cd at 2.18 Å, where Te had 4 Cd at 2.77 to 2.82 Å.", "The remaining notes are on the crystal's structure and ground state.", "Another structure of this formula, one from the Materials Project in space group Pmm2, lies 6 meV per atom below the crystal.", "In r²SCAN+rVV10, a gap as narrow as this crystal's is often half the real one, or less."]}, "run_times": {"this_property": ["Our DFT code, r²SCAN single point, 2 runs (8 atoms): 10 s (49 k-points) and 12 s (196 k-points) on 4 vCPUs (AMD EPYC).", "Our DFT code, r²SCAN single point with band energies, 3 runs (8 atoms): from 11 s (100 k-points, bands at 4 k-points) to 22 s (98 k-points, bands at 59 k-points) on 4 vCPUs (AMD EPYC), summing to 45 s.", "Our DFT code, HSE06 single point (8 atoms, 100 k-points): 40 min on 16 vCPUs (AMD EPYC).", "Our DFT code, r²SCAN DFPT permittivity and Born charges with their ground state (8 atoms, 49 k-points): 7.3 min on 4 vCPUs (AMD EPYC).", "Our DFT code, r²SCAN DFPT Γ-point phonons with their ground state (8 atoms, 49 k-points): 9.7 min on 16 vCPUs (AMD EPYC).", "pydefect, finite-size charge corrections, 7 runs: 2 to 3 s each on 4 vCPUs, summing to 16 s.", "Its runs, timed or not, include those on the perfect crystal, and the semilocal search for the defect's structures."]}}